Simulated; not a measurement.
{"formula": "FePtSnO6", "space_group": "P4_2nm", "property": "magnetic ground state among collinear orders", "method": {"name": "r²SCAN+U (U = 2.5 eV on Fe)", "program": "dft", "known_error": "On oxides and halides with a U in our tests, it told rightly whether a magnet has a net moment or is an antiferromagnet in 158 of 184, missed measured ordered moments by 0.3 μB on average, and gave an order to 10 of 11 that really have none. Its competing phases and elements may have used any of our builds. Put on one zero, their energies agreed within 0.13 meV per atom in nine of ten, but about one magnetic run in fifty ended in another state."}, "notes": ["The moments are spins alone, and a site's is that within a sphere whose radius is about 0.4 of its atom's shortest bond.", "A label such as O1 counts that element's sites, in the structure's order.", "The values with spin–orbit coupling rest on a further run, with no atom moved and the spins started along c. All the others leave it out."], "caution": "Some of these results are doubtful; see the notes after them.", "values": {"magnetic_order": "antiferromagnetic", "kind_of_order_is_decided_in_this_method": true, "net_moment_μB_per_formula_unit": 0.0, "site_moments_μB": {"Fe": [3.99, -3.99], "Pt": [0.23, -0.23], "O1": [0.09, -0.09], "O2": [0.08, -0.08], "O3": [0.21, -0.21]}, "with_spin_orbit": {"sizes_of_spin_moments_μB": {"Fe": 3.99, "Pt": 0.21, "O": {"from": 0.09, "to": 0.19}}}, "without_it_on_the_same_k_points": {"sizes_of_spin_moments_μB": {"Fe": 3.99, "Pt": 0.23, "O": {"from": 0.08, "to": 0.21}}}, "list_of_orders": [{"order": "the ground state's order (spins opposed in all of the Fe–Fe pairs at 4.63 Å and half at 5.74 Å)", "energy_meV_per_magnetic_atom": -14.6}, {"order": "spins opposed in half of the Fe–Fe pairs at 4.63 Å and half at 5.74 Å", "energy_meV_per_magnetic_atom": -10.1}, {"order": "spins opposed in none of the Fe–Fe pairs at 4.63 Å and all at 5.74 Å", "energy_meV_per_magnetic_atom": -3.7}, {"order": "parallel spins", "energy_meV_per_magnetic_atom": 0}]}, "structure": {"cell": {"a": 4.619, "c": 9.461}, "sites": [["Fe", "2a", 0, 0, 0], ["Pt", "2a", 0, 0, 0.3321], ["Sn", "2a", 0, 0, 0.6647], ["O", "4c", 0.188, 0.188, 0.1663], ["O", "4c", 0.1951, 0.1951, 0.4926], ["O", "4c", 0.2017, 0.2017, 0.8344]], "relaxed_in": "r²SCAN+U (U = 2.5 eV on Fe)", "starting_structure": "a calculated one from the Alexandria database"}, "ground_state": {"method": "r²SCAN+U", "program": "dft", "energy_above_hull_meV_per_atom": 54}, "notes_on_the_results": {"notes": ["By their coarse meshes of k-points, the list's energies can be several meV off.", "Spins are opposed in all of the Fe–Fe pairs at 4.62 Å and in half at 5.75 Å. The spins form (111) layers 1.5 Å apart, two up and two down.", "This is the lowest state found from 15 collinear starts. The list's distances and energies, per Fe, are from rougher runs with fewer k-points, on the structure relaxed from parallel spins. With the two compared states relaxed and with the full k-points, this state lies 21 meV per Fe below parallel spins. The list leaves out further states, from +2.1 up.", "The electrons with a U may settle in several states, and this is the lowest that a search found in this cell.", "The crystal comes out as a metal with its U, which suits insulators: a U favours moments, and an order of charges or orbitals that would open a gap can be missed."]}}